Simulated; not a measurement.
{"formula": "Ni3RhS6", "space_group": "R3", "property": "electric field gradients and quadrupole couplings", "method": {"name": "r²SCAN", "program": "our DFT code", "known_error": "In our tests on 74 crystals, none a known magnet or with a U, 83 quadrupole couplings lay typically 10% from the measured ones, but small ones can be far off, and in four salts with nearly degenerate d orbitals Fe's Mössbauer splittings were mostly 1.6 to 3 times too large."}, "notes": ["The gradients are for atoms at rest. Vzz is the tensor's principal value of largest size. A coupling is the size of eQVzz/h, for the isotope's tabulated quadrupole moment Q (Stone, IAEA, INDC(NDS)-0833, 2021). A site's number counts its element's sites in the structure's order.", "The gradients are those of the magnetic state, whose order, uneven filling of the orbitals or slight distortion can give a site a gradient or an asymmetry that the structure's symmetry forbids. Where it makes a site's atoms differ, the largest is given. An NQR line leaves out the hyperfine field of that order, which would split it.", "The remaining notes are on the crystal's structure and ground state.", "Without a U, r²SCAN can turn an insulating sulfide or selenide with moments into a metal, as r²SCAN did GaV₄S₈ in our tests, though most such metals had no gap in HSE06 either.", "r²SCAN can give a metal moments that are too large, or that the real one lacks, and can choose the wrong order."], "caution": "Some of these results are doubtful; see the notes after them.", "values": {"sites": {"Ni1": {"Vzz_1e21_V_per_m2": 0.82, "asymmetry": 0.0, "isotope": "61Ni", "quadrupole_coupling_size_MHz": 3.22, "highest_NQR_line_MHz": 1.61}, "Ni2": {"Vzz_1e21_V_per_m2": 0.14, "asymmetry": 0.0, "isotope": "61Ni", "quadrupole_coupling_size_MHz": 0.563, "highest_NQR_line_MHz": 0.282}, "Ni3": {"Vzz_1e21_V_per_m2": 0.13, "asymmetry": 0.0, "isotope": "61Ni", "quadrupole_coupling_size_MHz": 0.525, "highest_NQR_line_MHz": 0.263}, "Rh": {"Vzz_1e21_V_per_m2": 0.31, "asymmetry": 0.0}, "S1": {"Vzz_1e21_V_per_m2": -6.94, "asymmetry": 0.13, "Vzz_axis": "at 68° to its shortest bond (to Ni)", "isotope": "33S", "quadrupole_coupling_size_MHz": 11.6, "highest_NQR_line_MHz": 5.84}, "S2": {"Vzz_1e21_V_per_m2": -6.6, "asymmetry": 0.37, "Vzz_axis": "at 72° to its shortest bond (to Ni)", "isotope": "33S", "quadrupole_coupling_size_MHz": 11.1, "highest_NQR_line_MHz": 5.66}}}, "structure": {"cell": {"a": 5.859, "c": 15.548}, "sites": [["Ni", "3a", 0, 0, 0], ["Ni", "3a", 0, 0, 0.198], ["Ni", "3a", 0, 0, 0.5], ["Rh", "3a", 0, 0, 0.6977], ["S", "9b", 0.0043, 0.6962, 0.5972], ["S", "9b", 0.0062, 0.3049, 0.0992]], "relaxed_in": "r²SCAN", "starting_structure": "a calculated one from the Alexandria database"}, "ground_state": {"method": "r²SCAN", "program": "our DFT code", "energy_above_hull_meV_per_atom": 76, "magnetic_order": "ferromagnetic", "kind_of_order_is_decided_in_this_method": false}, "notes_on_the_results": {"notes": ["By Löwdin's projections, S1's p orbital along the axis of Vzz holds 1.62 electrons, and the two across it 1.47 each on average; S2's p orbital along the axis of Vzz holds 1.60 electrons, and the two across it 1.46 each on average. These counts move charge from anions to cations, so they compare only between sites with like neighbours, and to about 0.03 electron. In our tests an imbalance of under 0.2 electron followed the gradient poorly.", "The gradient at Ni1, Ni2 and Ni3 is less sure than the known error says. In our repeats of gradients over 0.3 × 10²¹ V/m² that passed our other checks, our DFT code's and VASP's sizes differed by over a quarter at 17 of 48 sites of Ni and 12 of 44 of Ir, against 4% of all others.", "At Ni1, Ni2, Ni3 and Rh, a coarser mesh of k-points may change the gradient by up to a quarter, or by 0.04 × 10²¹ V/m² where it is small.", "The remaining notes are on the crystal's structure and ground state.", "The magnetic order is undecided, since the lowest states are too close to rank with confidence.", "The Ni ions lie on a symmetry axis and, by a rough count from the net moment, may have their d level partly filled. Uniform strains that split it led to no clearly lower state, but no run started from a Jahn–Teller distortion that alternates from ion to ion. So r²SCAN could have missed a gap that needs such a distortion, or an order of the orbitals or charges."]}, "run_times": {"this_property": ["Our DFT code, r²SCAN single point with electric field gradients (10 atoms, 14×14×14 k-mesh, spin-polarised): 9.1 min on 32 vCPUs (Intel Xeon).", "Our DFT code, r²SCAN single point with electric field gradients (10 atoms, 11×11×11 k-mesh, spin-polarised): 5.0 min on 16 vCPUs (AMD EPYC).", "Our DFT code, r²SCAN single point (10 atoms, 784 k-points, spin-polarised): 2.9 min on 16 vCPUs (AMD EPYC).", "Together these used 7.0 vCPU-hours."]}}